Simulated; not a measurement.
{"material": "amorphous Be₀.₈Al₀.₂O₁.₁ on monolayer MoS₂", "family": "amorphous insulators on monolayer channels", "design": {"channel": "MoS2", "host": "Be", "guest": "Al", "share": 0.2, "nitrogen": 0}, "what": "one periodic stack of amorphous Be₀.₈Al₀.₂O₁.₁ and monolayer MoS₂, with two interfaces", "formula": "Al16Be64Mo12H8O92S24", "method": "A stack is periodic, with one perfect trigonal prismatic sheet of 12 formula units between the two faces of a film of the insulator. The film was melted and quenched alone by the learned potential PET-MAD, with every mass set to 25 u, and four hydrogens on each face, which extra anions balance (two H₂O in an oxide). Restraints kept it within 21 Å, the anions apart, and each hydrogen on an anion near its face. That potential, with D3's dispersion, laid the sheet on the film and set the stack's height. Then r²SCAN+rVV10 relaxed its atoms for up to about eight steps at Γ, and r²SCAN at one other k-point lined up the sheet and the film's middle by the potentials at their atoms. The insulator's edges are medians over 6 cells of the glass alone, which PET-MAD quenched and r²SCAN relaxed. They are from PBE0 with 1/ε∞ of exact exchange, in one snapshot of PET-MAD's zero-point and 300 K vibrations. The sheet is cut from the 2H crystal, as r²SCAN+rVV10 relaxes that. Its edges are the free sheet's in HSE06, each moved as spin–orbit coupling moves r²SCAN's. The code is our DFT code, but for the crystal, the spin–orbit shifts and the glass's ε∞, which are VASP's.", "check_against_measurements": {"summary": "This method failed its check, against 20 barriers for holes by photoemission on MoS₂ and WS₂ of one or more layers. A change of insulator was 1.31 eV off (root mean square), where 0.5 was allowed and predicting no change gives 1.28. The values were 1.0 eV off, and the worst, one each of TiO₂ and ZnO, 2.5 eV. Three changes of channel on silica were 0.95 eV off, against 0.57. Six conduction edges by internal photoemission were from 0.4 eV too low to 1.4 eV too high. These figures are from before hydrogen was tethered to the anions in the melt. The channel's gap, which the barrier for electrons subtracts, is unchecked, as are the density, the permittivity and the bonds.", "properties": {}}, "caveats": ["The barriers rest on the dipoles of the film's faces, which the potential and the assumed amount of hydrogen set, and the standard errors leave that out. The potential feels no long-range field, and nothing keeps a film unpolarised. So a stack's barriers are for the film's middle, between faces whose own can differ by 2 eV. An insulator that is grown on a sheet may meet it quite differently, and its screening of the sheet's gap isn't included.", "A stack has a gap if r²SCAN gives it over 0.3 eV at its one k-point. The others are averaged in, and the mean is unsound if they are the majority.", "By our own rule, a cell is partly crystallised if its cations' strongest Bragg peak is over half a perfect crystal's. Glassy ones have 0.15 to 0.4 of it, and some lie between.", "The hybrid's gaps of these glasses can miss those of real films by about 2 eV either way. Silica's is 9.9 eV against a measured 8.9 (Afanas'ev and Stesmans, 2000).", "The quick quench leaves defects in some films, such as molecules of water, or silicon with under four anions."], "this_stack": {"electron_barrier_ev": 3.907, "hole_barrier_ev": 2.006, "r2scan_gap_at_one_k_point_ev": 2.027}, "mean_of_all_stacks": {"electron_barrier_ev": 3.667, "hole_barrier_ev": 2.246, "percent_with_a_gap": 100.0}, "partly_crystallised": false, "strongest_bragg_peak_of_the_cations": 0.17, "closest_pair_across_without_hydrogen": {"atoms": "S–O", "angstrom": 2.85}, "hydrogens_on_no_anion": 0, "oxygens_with_two_or_more_hydrogens": 0, "quench_ps": 15.0, "structure_from_learned_potential": {"lattice_angstrom": [[11.0, 0.0, 0.0], [-5.5, 9.526, 0.0], [0.0, 0.0, 24.816]], "sites_fractional": [["Mo", 0.1587, 0.6569, 0.0538], ["S", 0.8258, 0.3249, 0.9909], ["S", 0.8257, 0.324, 0.1161], ["Mo", 0.3255, 0.9902, 0.0533], ["S", 0.9921, 0.6576, 0.9915], ["S", 0.9924, 0.6574, 0.1166], ["Mo", 0.1582, 0.1566, 0.0527], ["S", 0.8273, 0.8277, 0.9921], ["S", 0.8251, 0.8239, 0.1161], ["Mo", 0.3251, 0.4907, 0.0529], ["S", 0.9915, 0.1578, 0.9906], ["S", 0.9938, 0.1592, 0.1161], ["Mo", 0.4918, 0.8242, 0.0532], ["S", 0.1581, 0.4909, 0.9905], ["S", 0.1592, 0.4905, 0.1162], ["Mo", 0.4912, 0.3226, 0.0532], ["S", 0.1585, 0.9902, 0.9907], ["S", 0.1602, 0.9928, 0.1161], ["Mo", 0.6586, 0.6581, 0.0534], ["S", 0.3254, 0.3236, 0.99], ["S", 0.3237, 0.3224, 0.1147], ["Mo", 0.8258, 0.9922, 0.0541], ["S", 0.493, 0.6582, 0.9903], ["S", 0.4915, 0.6583, 0.1154], ["Mo", 0.6593, 0.1574, 0.0533], ["S", 0.3248, 0.8231, 0.991], ["S", 0.3254, 0.824, 0.1162], ["Mo", 0.8259, 0.4905, 0.054], ["S", 0.4924, 0.1568, 0.9905], ["S", 0.4926, 0.1567, 0.1157], ["Mo", 0.9931, 0.8247, 0.054], ["S", 0.6588, 0.49, 0.9917], ["S", 0.6577, 0.4904, 0.1161], ["Mo", 0.9921, 0.3246, 0.0534], ["S", 0.6594, 0.991, 0.9909], ["S", 0.6578, 0.9909, 0.1163], ["Be", 0.189, 0.8743, 0.731], ["Be", 0.5176, 0.8194, 0.4034], ["Be", 0.4537, 0.3828, 0.2428], ["O", 0.5769, 0.4987, 0.7456], ["O", 0.2637, 0.7664, 0.2916], ["O", 0.3086, 0.5074, 0.6191], ["O", 0.2169, 0.6841, 0.8542], ["O", 0.5113, 0.4688, 0.2947], ["Al", 0.1353, 0.193, 0.3221], ["O", 0.4603, 0.104, 0.3275], ["Be", 0.5133, 0.5933, 0.2567], ["O", 0.5604, 0.6601, 0.6362], ["O", 0.2886, 0.9477, 0.8685], ["Al", 0.9153, 0.4725, 0.4548], ["O", 0.2367, 0.9969, 0.2535], ["O", 0.3294, 0.9953, 0.7594], ["Al", 0.4246, 0.0917, 0.2591], ["O", 0.5173, 0.0802, 0.5078], ["O", 0.4803, 0.2529, 0.7442], ["O", 0.8317, 0.7569, 0.5982], ["Be", 0.1814, 0.9983, 0.8517], ["Be", 0.5882, 0.3886, 0.7829], ["O", 0.6144, 0.1364, 0.4106], ["O", 0.9044, 0.0379, 0.5715], ["Be", 0.713, 0.6696, 0.6428], ["O", 0.186, 0.2088, 0.5803], ["O", 0.8828, 0.2213, 0.7362], ["O", 0.0964, 0.5842, 0.4686], ["Be", 0.3276, 0.1405, 0.7703], ["O", 0.1986, 0.157, 0.7359], ["O", 0.2586, 0.1469, 0.8279], ["O", 0.7826, 0.6925, 0.8892], ["Al", 0.613, 0.7679, 0.4981], ["Be", 0.7625, 0.1525, 0.4218], ["Al", 0.1919, 0.986, 0.4388], ["Al", 0.167, 0.2391, 0.5096], ["O", 0.6456, 0.9122, 0.5496], ["O", 0.1977, 0.3906, 0.7222], ["Be", 0.7717, 0.47, 0.8344], ["Al", 0.1645, 0.8554, 0.3], ["Be", 0.1017, 0.4846, 0.5156], ["Al", 0.6595, 0.6786, 0.7571], ["Be", 0.81, 0.4867, 0.6656], ["O", 0.4177, 0.2321, 0.2283], ["O", 0.0448, 0.216, 0.8084], ["O", 0.7506, 0.382, 0.7817], ["Be", 0.3319, 0.2993, 0.603], ["Be", 0.0324, 0.1439, 0.6103], ["O", 0.5731, 0.322, 0.4783], ["O", 0.3372, 0.3536, 0.4862], ["O", 0.9198, 0.5975, 0.7144], ["O", 0.6634, 0.4906, 0.6509], ["Be", 0.0221, 0.8968, 0.3612], ["O", 0.1915, 0.4895, 0.2628], ["O", 0.8303, 0.7316, 0.7878], ["O", 0.1029, 0.0742, 0.4731], ["Be", 0.9286, 0.7134, 0.4628], ["Be", 0.6815, 0.5014, 0.4819], ["Al", 0.8498, 0.2237, 0.6645], ["O", 0.5473, 0.8669, 0.4601], ["Be", 0.9327, 0.2746, 0.3673], ["O", 0.3003, 0.8704, 0.5672], ["O", 0.9511, 0.9455, 0.2282], ["Be", 0.8914, 0.1039, 0.779], ["Be", 0.9032, 0.2678, 0.4934], ["O", 0.9153, 0.9914, 0.75], ["Be", 0.0593, 0.0203, 0.7116], ["O", 0.2484, 0.8868, 0.4749], ["O", 0.8196, 0.1109, 0.3703], ["O", 0.783, 0.7491, 0.6974], ["Be", 0.05, 0.5678, 0.613], ["Be", 0.5716, 0.8026, 0.676], ["Be", 0.953, 0.9419, 0.4632], ["Be", 0.1031, 0.6665, 0.7046], ["Be", 0.5407, 0.574, 0.4146], ["O", 0.5325, 0.6933, 0.3849], ["Be", 0.3662, 0.9578, 0.5173], ["O", 0.9293, 0.3831, 0.3181], ["O", 0.1963, 0.9523, 0.3639], ["O", 0.4457, 0.8092, 0.6418], ["O", 0.6876, 0.6847, 0.2384], ["O", 0.4481, 0.6412, 0.5307], ["O", 0.0164, 0.2723, 0.6368], ["Al", 0.3532, 0.9019, 0.6364], ["O", 0.6097, 0.1085, 0.7515], ["Al", 0.4276, 0.6803, 0.5965], ["Be", 0.6226, 0.1888, 0.6316], ["Be", 0.6154, 0.4349, 0.5895], ["Be", 0.7356, 0.2585, 0.7435], ["O", 0.7529, 0.038, 0.8157], ["Be", 0.5173, 0.7563, 0.7963], ["Be", 0.522, 0.1692, 0.4468], ["Al", 0.8446, 0.8171, 0.2739], ["O", 0.7818, 0.1102, 0.4855], ["O", 0.4018, 0.4761, 0.2148], ["O", 0.0025, 0.0272, 0.3461], ["O", 0.4701, 0.0794, 0.6581], ["O", 0.7255, 0.1335, 0.6145], ["Be", 0.2679, 0.3021, 0.7098], ["O", 0.5586, 0.7588, 0.7368], ["Be", 0.8081, 0.9996, 0.5208], ["Be", 0.4495, 0.4951, 0.5178], ["Be", 0.6414, 0.5995, 0.8563], ["Be", 0.447, 0.4993, 0.6318], ["Be", 0.5325, 0.3943, 0.6982], ["Al", 0.1532, 0.7324, 0.5196], ["Be", 0.5808, 0.7766, 0.3297], ["Be", 0.9055, 0.7314, 0.8442], ["O", 0.9953, 0.01, 0.654], ["O", 0.3822, 0.3486, 0.6655], ["O", 0.0489, 0.8802, 0.7342], ["O", 0.496, 0.98, 0.2447], ["Be", 0.9586, 0.8908, 0.7852], ["Be", 0.6086, 0.0056, 0.7909], ["O", 0.7315, 0.5237, 0.5434], ["O", 0.0263, 0.4782, 0.7836], ["O", 0.757, 0.3178, 0.68], ["O", 0.5192, 0.8994, 0.3489], ["Be", 0.156, 0.1758, 0.7981], ["O", 0.9783, 0.7904, 0.3084], ["O", 0.1972, 0.8164, 0.6736], ["O", 0.8047, 0.88, 0.4833], ["Be", 0.2926, 0.6423, 0.2764], ["Be", 0.4401, 0.8513, 0.2919], ["O", 0.627, 0.4537, 0.8439], ["Be", 0.8373, 0.9175, 0.6924], ["O", 0.8238, 0.5627, 0.4437], ["Be", 0.7203, 0.9924, 0.6044], ["O", 0.3039, 0.2252, 0.3384], ["O", 0.9932, 0.8488, 0.4258], ["Be", 0.478, 0.1038, 0.7245], ["Be", 0.2504, 0.3988, 0.2367], ["O", 0.7456, 0.8575, 0.3198], ["Be", 0.2482, 0.1436, 0.237], ["O", 0.864, 0.3793, 0.5177], ["Be", 0.9031, 0.5074, 0.7675], ["Be", 0.9014, 0.7296, 0.7271], ["Al", 0.3085, 0.8489, 0.8121], ["O", 0.8979, 0.534, 0.6084], ["Be", 0.847, 0.0004, 0.3479], ["O", 0.8964, 0.3207, 0.4239], ["O", 0.467, 0.4236, 0.5759], ["Be", 0.8689, 0.6599, 0.5659], ["Be", 0.9082, 0.9152, 0.6041], ["O", 0.5958, 0.5932, 0.4752], ["O", 0.1433, 0.5917, 0.5638], ["O", 0.0282, 0.8955, 0.8419], ["O", 0.3674, 0.1427, 0.4273], ["O", 0.4871, 0.423, 0.399], ["Al", 0.1608, 0.4345, 0.6577], ["O", 0.7239, 0.9303, 0.6606], ["O", 0.461, 0.709, 0.2796], ["Be", 0.0754, 0.409, 0.3039], ["Be", 0.7979, 0.4255, 0.5625], ["O", 0.178, 0.234, 0.2504], ["Be", 0.4283, 0.3143, 0.447], ["O", 0.0665, 0.3259, 0.5079], ["Be", 0.6138, 0.9997, 0.5], ["Be", 0.0828, 0.6178, 0.8169], ["Be", 0.3415, 0.1152, 0.3616], ["O", 0.5792, 0.6757, 0.8252], ["Al", 0.0525, 0.3455, 0.7657], ["O", 0.0971, 0.5455, 0.6689], ["O", 0.9898, 0.7318, 0.5213], ["Be", 0.5471, 0.0531, 0.3606], ["O", 0.1653, 0.7361, 0.7673], ["O", 0.0856, 0.3104, 0.3449], ["O", 0.9273, 0.5953, 0.8347], ["O", 0.6304, 0.2938, 0.5835], ["Be", 0.437, 0.3774, 0.3429], ["Be", 0.5811, 0.236, 0.5273], ["O", 0.4774, 0.8699, 0.8115], ["H", 0.9158, 0.9914, 0.2056], ["H", 0.5065, 0.9528, 0.2088], ["H", 0.7017, 0.6709, 0.2011], ["H", 0.8746, 0.4271, 0.3127], ["H", 0.7928, 0.6442, 0.9194], ["H", 0.3747, 0.0279, 0.8804], ["H", 0.218, 0.6897, 0.8927], ["H", 0.7498, 0.9775, 0.8442]]}, "structure_after_r2scan": {"lattice_angstrom": [[11.0, 0.0, 0.0], [-5.5, 9.526, 0.0], [0.0, 0.0, 24.816]], "sites_fractional": [["Mo", 0.1097, 0.6419, 0.0526], ["S", 0.7769, 0.3103, 0.9889], ["S", 0.7754, 0.3088, 0.1149], ["Mo", 0.2756, 0.9753, 0.0509], ["S", 0.9438, 0.6427, 0.9901], ["S", 0.9425, 0.6428, 0.1154], ["Mo", 0.1092, 0.142, 0.0513], ["S", 0.7759, 0.8123, 0.9902], ["S", 0.7757, 0.8092, 0.1148], ["Mo", 0.2762, 0.4758, 0.0519], ["S", 0.9418, 0.1426, 0.989], ["S", 0.9442, 0.1435, 0.1151], ["Mo", 0.4426, 0.8089, 0.0514], ["S", 0.1095, 0.4758, 0.9891], ["S", 0.1098, 0.4754, 0.1154], ["Mo", 0.4422, 0.3087, 0.0517], ["S", 0.1082, 0.9751, 0.9882], ["S", 0.1111, 0.9767, 0.1145], ["Mo", 0.6087, 0.6428, 0.0521], ["S", 0.276, 0.3093, 0.9885], ["S", 0.275, 0.3075, 0.1141], ["Mo", 0.7761, 0.9771, 0.0527], ["S", 0.4427, 0.6422, 0.9886], ["S", 0.4422, 0.6436, 0.1147], ["Mo", 0.6095, 0.1428, 0.0513], ["S", 0.2751, 0.8071, 0.9889], ["S", 0.2766, 0.81, 0.1148], ["Mo", 0.7756, 0.4758, 0.0522], ["S", 0.4429, 0.1428, 0.9882], ["S", 0.442, 0.1406, 0.1137], ["Mo", 0.9429, 0.8099, 0.0523], ["S", 0.6088, 0.476, 0.9893], ["S", 0.6083, 0.4751, 0.115], ["Mo", 0.9429, 0.3096, 0.0521], ["S", 0.6101, 0.976, 0.9888], ["S", 0.6079, 0.976, 0.1148], ["Be", 0.2014, 0.8761, 0.7319], ["Be", 0.5255, 0.8216, 0.4041], ["Be", 0.4701, 0.3884, 0.2424], ["O", 0.5893, 0.504, 0.7467], ["O", 0.2749, 0.769, 0.2909], ["O", 0.3196, 0.52, 0.6235], ["O", 0.2241, 0.6865, 0.8561], ["O", 0.5188, 0.4726, 0.2952], ["Al", 0.1451, 0.1963, 0.3218], ["O", 0.4721, 0.1071, 0.3286], ["Be", 0.5239, 0.5962, 0.2567], ["O", 0.5733, 0.6718, 0.6382], ["O", 0.3009, 0.9534, 0.8702], ["Al", 0.9232, 0.471, 0.4538], ["O", 0.2504, 0.0015, 0.2538], ["O", 0.3386, 0.9977, 0.7615], ["Al", 0.4387, 0.0949, 0.2601], ["O", 0.5279, 0.0837, 0.5088], ["O", 0.4897, 0.2561, 0.7465], ["O", 0.8424, 0.7623, 0.5987], ["Be", 0.1916, 0.0016, 0.8528], ["Be", 0.5982, 0.3914, 0.7837], ["O", 0.6252, 0.1383, 0.4123], ["O", 0.9435, 0.0443, 0.5645], ["Be", 0.7254, 0.675, 0.6435], ["O", 0.2042, 0.2185, 0.5832], ["O", 0.8879, 0.2172, 0.7368], ["O", 0.1039, 0.5855, 0.4695], ["Be", 0.3371, 0.1438, 0.7719], ["O", 0.2103, 0.1595, 0.7369], ["O", 0.2675, 0.1507, 0.8295], ["O", 0.7929, 0.6927, 0.8905], ["Al", 0.6224, 0.7706, 0.4981], ["Be", 0.7801, 0.1655, 0.4216], ["Al", 0.2022, 0.9882, 0.439], ["Al", 0.174, 0.2376, 0.5122], ["O", 0.6611, 0.9141, 0.5506], ["O", 0.1998, 0.3859, 0.7205], ["Be", 0.7826, 0.4695, 0.8343], ["Al", 0.1754, 0.8579, 0.2999], ["Be", 0.1191, 0.4914, 0.5153], ["Al", 0.6712, 0.6837, 0.7582], ["Be", 0.8204, 0.4846, 0.6654], ["O", 0.4346, 0.2374, 0.2296], ["O", 0.0539, 0.2193, 0.8092], ["O", 0.7613, 0.3823, 0.7814], ["Be", 0.3498, 0.3073, 0.6049], ["Be", 0.0467, 0.1467, 0.6099], ["O", 0.5807, 0.325, 0.4791], ["O", 0.3445, 0.3551, 0.488], ["O", 0.9286, 0.5985, 0.7142], ["O", 0.6755, 0.4967, 0.6518], ["Be", 0.0322, 0.8996, 0.3609], ["O", 0.2037, 0.4926, 0.2594], ["O", 0.8414, 0.7337, 0.788], ["O", 0.1153, 0.0768, 0.4731], ["Be", 0.9374, 0.716, 0.4627], ["Be", 0.6908, 0.5045, 0.4822], ["Al", 0.8388, 0.1882, 0.6644], ["O", 0.558, 0.8713, 0.4608], ["Be", 0.9367, 0.2779, 0.3616], ["O", 0.3107, 0.8746, 0.5677], ["O", 0.9483, 0.9379, 0.2247], ["Be", 0.9007, 0.1045, 0.7806], ["Be", 0.9105, 0.2644, 0.5072], ["O", 0.9291, 0.9946, 0.7512], ["Be", 0.0723, 0.0231, 0.7121], ["O", 0.2587, 0.8881, 0.4748], ["O", 0.8284, 0.113, 0.3696], ["O", 0.7932, 0.757, 0.6978], ["Be", 0.0586, 0.5692, 0.6128], ["Be", 0.5913, 0.8115, 0.6789], ["Be", 0.9632, 0.9446, 0.4641], ["Be", 0.1166, 0.6676, 0.705], ["Be", 0.5475, 0.5754, 0.4154], ["O", 0.5405, 0.6951, 0.3856], ["Be", 0.3772, 0.9597, 0.5171], ["O", 0.9286, 0.3692, 0.3058], ["O", 0.2065, 0.955, 0.3637], ["O", 0.4849, 0.8415, 0.6357], ["O", 0.6967, 0.6821, 0.2385], ["O", 0.4558, 0.6456, 0.5313], ["O", 0.0139, 0.2645, 0.6359], ["Al", 0.3665, 0.9134, 0.6361], ["O", 0.6176, 0.1078, 0.7518], ["Al", 0.438, 0.6872, 0.5968], ["Be", 0.6301, 0.1996, 0.6332], ["Be", 0.6253, 0.443, 0.5901], ["Be", 0.7455, 0.2579, 0.7427], ["O", 0.7617, 0.0386, 0.8174], ["Be", 0.5276, 0.7596, 0.7987], ["Be", 0.5322, 0.1726, 0.4473], ["Al", 0.8529, 0.8164, 0.2746], ["O", 0.7969, 0.1167, 0.4872], ["O", 0.4152, 0.4779, 0.213], ["O", 0.0127, 0.0299, 0.3451], ["O", 0.4753, 0.0883, 0.6599], ["O", 0.7134, 0.1273, 0.6115], ["Be", 0.2776, 0.3045, 0.7104], ["O", 0.5703, 0.7655, 0.7387], ["Be", 0.8216, 0.9998, 0.5238], ["Be", 0.457, 0.4987, 0.5185], ["Be", 0.6519, 0.6, 0.8571], ["Be", 0.4566, 0.5087, 0.6344], ["Be", 0.546, 0.4025, 0.6988], ["Al", 0.1615, 0.7351, 0.5196], ["Be", 0.5909, 0.778, 0.3306], ["Be", 0.9157, 0.7325, 0.8446], ["O", 0.006, 0.0117, 0.6543], ["O", 0.396, 0.357, 0.6673], ["O", 0.0604, 0.8811, 0.7336], ["O", 0.5098, 0.9836, 0.2457], ["Be", 0.9708, 0.8924, 0.7853], ["Be", 0.6175, 0.0073, 0.7923], ["O", 0.7412, 0.5296, 0.5437], ["O", 0.0352, 0.4792, 0.7836], ["O", 0.7635, 0.3115, 0.6792], ["O", 0.5284, 0.9015, 0.3496], ["Be", 0.1655, 0.1801, 0.7991], ["O", 0.989, 0.793, 0.3078], ["O", 0.2159, 0.8181, 0.6749], ["O", 0.813, 0.8806, 0.483], ["Be", 0.3033, 0.6447, 0.2754], ["Be", 0.4507, 0.8536, 0.2927], ["O", 0.6381, 0.4541, 0.8448], ["Be", 0.8536, 0.9266, 0.6925], ["O", 0.8333, 0.5649, 0.4449], ["Be", 0.6643, 0.9704, 0.6099], ["O", 0.3133, 0.227, 0.338], ["O", 0.0029, 0.8515, 0.4256], ["Be", 0.4866, 0.108, 0.7261], ["Be", 0.2638, 0.4009, 0.2353], ["O", 0.7554, 0.8589, 0.3203], ["Be", 0.2659, 0.1505, 0.2391], ["O", 0.8665, 0.3776, 0.5174], ["Be", 0.9123, 0.5066, 0.7662], ["Be", 0.9115, 0.7315, 0.7267], ["Al", 0.3173, 0.8509, 0.8138], ["O", 0.9071, 0.5355, 0.6083], ["Be", 0.8569, 0.0028, 0.3482], ["O", 0.901, 0.332, 0.4151], ["O", 0.479, 0.4358, 0.5778], ["Be", 0.8784, 0.666, 0.5655], ["Be", 0.9286, 0.9217, 0.6013], ["O", 0.6028, 0.595, 0.4758], ["O", 0.155, 0.5964, 0.5641], ["O", 0.0395, 0.8963, 0.8421], ["O", 0.3773, 0.145, 0.4274], ["O", 0.4934, 0.4242, 0.3995], ["Al", 0.1604, 0.4285, 0.6563], ["O", 0.7428, 0.9588, 0.6658], ["O", 0.4717, 0.7114, 0.2794], ["Be", 0.0815, 0.4064, 0.2979], ["Be", 0.8058, 0.4301, 0.5625], ["O", 0.1901, 0.2361, 0.2497], ["Be", 0.4351, 0.3162, 0.4481], ["O", 0.0756, 0.3296, 0.5115], ["Be", 0.6286, 0.0069, 0.4991], ["Be", 0.0911, 0.6184, 0.8176], ["Be", 0.3518, 0.1177, 0.362], ["O", 0.5899, 0.6778, 0.8267], ["Al", 0.0576, 0.3444, 0.7649], ["O", 0.1045, 0.5455, 0.6687], ["O", 0.9999, 0.7373, 0.5215], ["Be", 0.5602, 0.0566, 0.3617], ["O", 0.1759, 0.7376, 0.7682], ["O", 0.0931, 0.3141, 0.3413], ["O", 0.937, 0.5964, 0.8363], ["O", 0.6357, 0.3009, 0.5842], ["Be", 0.4455, 0.3797, 0.3432], ["Be", 0.5886, 0.2394, 0.5283], ["O", 0.4866, 0.8721, 0.8139], ["H", 0.9221, 0.0033, 0.2113], ["H", 0.5327, 0.9631, 0.2106], ["H", 0.7109, 0.7045, 0.2006], ["H", 0.8838, 0.4245, 0.3048], ["H", 0.8066, 0.6394, 0.9181], ["H", 0.388, 0.0385, 0.8775], ["H", 0.2203, 0.6938, 0.8945], ["H", 0.7574, 0.978, 0.8461]]}, "definitions": "The barrier for holes is the channel's valence edge less the insulator's, and that for electrons is the insulator's conduction edge less the channel's. By our own rule, the glass's valence edge passes over one filled level for every 20 anions, which in oxides usually puts it 0.2 to 0.7 eV under the highest, and with nitrogen can put it further. Its conduction edge passes over up to as many empty levels that are spread over fewer than ten atoms.", "run_times": ["r²SCAN and HSE06 on the channel in our DFT code, 2 runs (3 to 12 atoms): 8 to 30 s each on 16 vCPUs (AMD EPYC, Intel Xeon).", "melt, quench and vibrations of the glass with PET-MAD, 6 runs (147 atoms): 2,526 to 6,368 s each on 4 vCPUs (AMD EPYC).", "r²SCAN relaxation of the glass in our DFT code, 6 runs (147 atoms): 114 to 233 s each on 16 vCPUs (AMD EPYC).", "levels of the glass in our DFT code, once with HSE06 and twice with dielectric-dependent PBE0, 6 runs (147 atoms): 139 to 283 s each on 16 vCPUs (AMD EPYC, Intel Xeon).", "melt and quench of the film with PET-MAD, 16 runs (180 atoms): 2,249 to 5,730 s each on 4 vCPUs (AMD EPYC, Intel Xeon).", "relaxation of the sheet on the film with PET-MAD and D3, 16 runs (216 atoms): 363 to 1,248 s each on 4 vCPUs (AMD EPYC).", "r²SCAN+rVV10 relaxation of the stack in our DFT code, 16 runs (216 atoms): 49 to 238 s each on 16 vCPUs (AMD EPYC, Intel Xeon)."]}